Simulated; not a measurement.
{"material": "amorphous Ag₁₀Se₉₀", "family": "selector and phase-change alloys", "design": {"base": "Se", "second": "Ag", "second_percent": 10, "third": null, "third_percent": 0, "fourth": null, "fourth_percent": 0}, "nominal_atomic_percent": {"Ag": 10.0, "Se": 90.0}, "method": "One cell of this glass, which learned potentials quenched from the melt and DFT then relaxed. One cell's values scatter about the glass's. The melts were cooled under a load, which was chosen to bring six trial glasses near their measured densities. So fast a quench leaves more disorder than a real glass has, and the composition may really crystallise or unmix. VASP then calculated the cells in r²SCAN+rVV10 at one k-point, without spin. A cell counts as relaxed if no force is over 0.15 eV/Å. A learned potential proposes how the ions follow a strain or a field, and directions in which it slides are pinned. That can leave one cell's modulus a fifth too high. The moduli are Voigt's averages, an upper bound. Neighbours are counted within 0.4 Å of the sum of their covalent radii but not across four-membered rings, and their means are over the atoms. The mean bond length averages each kind of bond's median. The formation energy is from the elements' crystals and molecules, whose runs had their own cutoff and k-meshes, with no correction. The electrons' responses are plain r²SCAN's. The spectrum is of independent electrons on a finer mesh, with the empty bands raised by HSE06's shift. Tauc's line is fitted where α is 100,000 to 400,000 per cm. The index is at 1550 nm, from that spectrum alone. The index leaves out the defects' absorption, below the Tauc gap or under 0.25 eV in r²SCAN. A nearly gapless cell's index can be a fifth from the others'.", "check_against_measurements": {"summary": "Against measurements on chalcogenide films and glasses, this method's mean error, and its root-mean-square error in a change, were: density 3% low and 4% (32 cases, and 1 with no value); Young's modulus 14% low and 20% (32 cases); index 7% high and 11% (18 cases); dielectric constant κ 4% high and 24% (8 cases, and 2 with no value); Tauc gap 22% low and 29% (27 cases). Over amorphous materials of all sorts, they were 1% high and 2% for 50 bond lengths, and 1% high and 13% for 53 coordination numbers. Between like materials the Tauc gap did no better than predicting no change. There were too few cases to judge dielectric constant κ. No formation energy or thermal conductivity was compared.", "properties": {"density": {"bar": "met", "least_change_taken_as_resolved": "10%"}, "Young's modulus": {"bar": "missed, with an error in a change of 20%, against a bar of 13% and 44% for predicting no change", "least_change_taken_as_resolved": "22%"}, "refractive index": {"bar": "missed, with an error in a change of 11%, against a bar of 3.5% and 22% for predicting no change", "least_change_taken_as_resolved": "13%"}, "mean bond length": {"bar": "missed, with an error in a change of 2.7% among films, against a bar of 2% and 22% for predicting no change", "least_change_taken_as_resolved": "4%"}, "mean coordination number": {"bar": "missed, with an error in a change of 13% (15% among films), against a bar of 10% and 69% for predicting no change", "least_change_taken_as_resolved": "17%"}}, "failed": {"Tauc gap, between like materials": "an error in a change of 29%, against a bar of 9% and 24% for predicting no change"}}, "atoms_in_the_cell": {"Ag": 10, "Se": 90}, "density_g_per_cm3": 4.796, "youngs_modulus_gpa": 14.915, "mean_coordination": 2.48, "mean_bond_length_angstrom": 2.479, "formation_energy_ev_per_atom": 0.088, "static_dielectric_constant": 16.38, "refractive_index": 3.287, "tauc_gap_ev": 0.979, "bulk_modulus_gpa": 14.802, "shear_modulus_gpa": 5.599, "electronic_dielectric_constant": 11.45, "hse06_gap_between_levels_at_gamma_ev": 0.624, "failures": [], "structure_from_the_learned_potential": {"cubic_cell_side_angstrom": 13.992, "positions_angstrom": {"Ag": [[13.32, 3.284, 7.409], [2.284, 11.382, 11.851], [13.41, 5.202, 3.974], [8.282, 4.39, 6.537], [10.012, 1.902, 7.006], [7.207, 9.29, 2.718], [11.947, 7.746, 13.791], [7.151, 10.15, 9.118], [11.282, 7.177, 6.272], [2.859, 12.41, 2.044]], "Se": [[4.111, 8.414, 5.984], [12.494, 1.519, 9.24], [10.953, 4.792, 7.195], [11.477, 1.091, 0.208], [0.069, 4.892, 1.095], [1.22, 4.986, 8.165], [2.511, 12.943, 5.842], [8.033, 6.441, 13.008], [10.24, 4.25, 1.758], [4.733, 2.284, 4.804], [1.111, 8.819, 7.761], [3.935, 11.807, 13.812], [8.91, 11.265, 3.439], [0.812, 12.325, 10.054], [10.57, 4.683, 9.541], [7.381, 7.994, 5.298], [2.523, 1.1, 11.761], [13.926, 8.519, 10.846], [4.127, 9.471, 0.506], [5.86, 6.268, 13.932], [1.778, 5.769, 4.831], [0.034, 4.869, 10.213], [2.732, 2.498, 3.563], [8.152, 1.427, 3.756], [5.575, 13.493, 10.28], [5.589, 5.499, 3.794], [6.322, 13.766, 8.117], [13.071, 12.929, 5.43], [2.859, 4.839, 2.99], [3.163, 4.342, 13.221], [3.625, 1.653, 8.188], [10.861, 5.467, 3.67], [9.004, 12.751, 1.543], [1.523, 13.578, 3.794], [10.319, 7.919, 11.719], [6.718, 3.251, 11.784], [4.978, 11.135, 10.274], [12.384, 11.148, 1.868], [3.345, 3.226, 11.159], [7.005, 12.413, 0.444], [13.047, 7.698, 3.089], [7.566, 5.456, 8.922], [4.462, 0.411, 12.916], [4.869, 3.424, 0.621], [7.466, 10.823, 12.657], [5.529, 7.166, 2.134], [8.784, 8.256, 8.834], [9.246, 13.327, 10.315], [13.276, 1.29, 1.74], [7.941, 5.769, 4.339], [3.574, 11.092, 8.369], [4.143, 3.43, 6.75], [12.52, 8.994, 4.927], [8.023, 3.401, 2.524], [1.71, 0.593, 7.32], [9.162, 8.826, 6.585], [10.233, 2.345, 9.586], [12.752, 11.274, 10.397], [9.496, 11.473, 11.703], [13.525, 2.75, 4.89], [12.112, 5.21, 13.85], [2.001, 9.353, 5.652], [11.895, 7.784, 9.979], [7.078, 3.141, 9.446], [10.688, 9.884, 0.61], [0.741, 2.682, 0.557], [4.984, 8.224, 11.023], [4.01, 6.43, 9.753], [3.141, 8.628, 12.501], [13.911, 11.176, 0.129], [8.356, 12.496, 8.282], [11.279, 12.641, 7.065], [5.55, 6.45, 8.037], [9.63, 8.377, 1.982], [8.654, 4.16, 12.765], [11.282, 2.085, 4.692], [5.173, 10.406, 6.763], [4.906, 10.586, 3.262], [5.679, 12.772, 3.568], [12.574, 0.041, 12.447], [1.063, 6.392, 11.586], [7.564, 12.457, 4.952], [13.466, 1.959, 11.344], [3.989, 1.27, 1.113], [1.245, 8.422, 2.327], [0.488, 8.825, 0.145], [13.954, 6.863, 7.213], [11.519, 13.796, 3.964], [11.784, 10.733, 8.268], [7.597, 1.898, 6.017]]}}, "structure_relaxed_by_dft": {"cubic_cell_side_angstrom": 14.152, "positions_angstrom": {"Ag": [[13.581, 3.433, 7.517], [2.054, 10.755, 12.118], [13.585, 5.364, 3.967], [8.414, 4.443, 6.643], [10.293, 0.926, 7.068], [6.881, 10.016, 2.071], [12.09, 7.834, 13.888], [6.686, 10.197, 9.481], [11.544, 7.194, 6.5], [2.882, 12.334, 2.246]], "Se": [[4.417, 8.666, 6.427], [12.7, 1.395, 9.102], [11.111, 4.766, 7.176], [11.738, 1.135, 14.103], [0.052, 5.154, 0.779], [1.168, 4.988, 8.705], [2.192, 13.022, 5.758], [8.391, 6.002, 13.366], [10.332, 4.116, 2.019], [4.746, 2.443, 4.925], [1.162, 8.816, 7.931], [3.76, 11.716, 14.074], [8.961, 11.448, 3.382], [0.896, 12.417, 10.56], [10.788, 4.511, 9.515], [8.05, 8.664, 5.83], [2.482, 1.117, 11.808], [13.944, 8.919, 10.872], [4.362, 9.456, 0.569], [6.224, 6.178, 0.139], [1.863, 5.964, 4.542], [0.026, 5.129, 10.834], [2.901, 2.653, 3.495], [8.113, 1.531, 3.83], [5.663, 13.906, 10.299], [5.881, 5.972, 4.269], [6.473, 13.779, 8.147], [13.064, 13.142, 4.914], [3.018, 4.958, 2.795], [3.393, 4.38, 13.148], [3.344, 1.41, 8.148], [11.066, 5.716, 3.552], [8.972, 13.001, 1.594], [1.472, 13.843, 3.671], [10.504, 7.699, 11.654], [6.774, 2.993, 11.903], [4.684, 11.734, 10.565], [12.085, 11.089, 1.951], [3.508, 3.155, 11.14], [6.918, 12.659, 0.556], [13.144, 7.711, 2.992], [7.638, 5.218, 9.126], [4.216, 0.167, 13.071], [4.937, 3.322, 0.477], [7.41, 11.175, 12.805], [6.011, 7.264, 2.265], [8.501, 8.382, 9.651], [9.368, 13.384, 10.289], [13.436, 1.633, 1.544], [8.104, 6.386, 4.924], [3.382, 11.474, 8.632], [3.871, 3.324, 6.922], [12.513, 8.908, 4.903], [8.148, 3.61, 2.785], [1.367, 0.493, 7.25], [9.582, 8.89, 7.584], [10.448, 2.189, 9.534], [12.929, 11.557, 10.004], [9.482, 11.723, 11.975], [13.74, 3.01, 4.916], [12.265, 5.354, 13.613], [2.245, 9.298, 5.891], [12.144, 7.713, 9.997], [7.185, 2.925, 9.56], [10.631, 9.892, 0.308], [0.768, 2.963, 0.309], [5.454, 8.309, 11.211], [4.246, 6.616, 9.975], [3.523, 8.487, 12.735], [13.785, 11.436, 0.438], [8.368, 12.312, 8.45], [11.252, 12.612, 6.575], [5.68, 6.259, 8.214], [9.031, 8.613, 1.362], [8.731, 3.671, 13.003], [11.503, 2.253, 4.947], [5.187, 10.8, 7.173], [4.853, 10.815, 3.539], [5.716, 12.973, 3.835], [13.025, 0.036, 12.49], [1.095, 6.912, 11.786], [7.688, 12.601, 5.042], [13.726, 1.88, 11.157], [3.884, 1.257, 1.036], [1.261, 8.496, 2.276], [0.442, 9.165, 0.186], [0.078, 6.78, 7.443], [11.561, 0.238, 3.664], [12.761, 11.102, 7.709], [8.017, 1.933, 6.181]]}}, "run_times": ["melt and quench on the learned potential PET-MAD-S 1.6 (with VASP's single points, to correct its pressure), 6 runs (100 atoms): 10,855 to 11,114 s each on 4 vCPUs (AMD EPYC).", "r²SCAN+rVV10 relaxation in VASP, 6 runs (100 atoms): 576 to 2,999 s each on 16 vCPUs (AMD EPYC, Intel Xeon).", "r²SCAN response to a field in VASP, 2 runs (100 atoms): 4,878 to 5,591 s each on 16 vCPUs (AMD EPYC).", "r²SCAN+rVV10 force constants in VASP, 2 runs (100 atoms): 711 to 842 s each on 16 vCPUs (AMD EPYC).", "r²SCAN+rVV10 elastic constants in VASP, 6 runs (100 atoms): 849 to 2,497 s each on 16 vCPUs (AMD EPYC, Intel Xeon).", "HSE06 levels in VASP, 4 runs (100 atoms): 182 to 420 s each on 16 vCPUs (AMD EPYC, Intel Xeon).", "r²SCAN optical spectrum in VASP, 4 runs (100 atoms): 554 to 1,433 s each on 16 vCPUs (AMD EPYC, Intel Xeon).", "r²SCAN response to a field in VASP, with no result, 2 runs: 93 to 112 s each on 16 vCPUs (AMD EPYC)."]}